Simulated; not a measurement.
{"formula": "BiGaAlSe4", "space_group": "P4/nnc", "property": "lattice thermal conductivity", "of": {"temperature_K": 300}, "method": {"name": "the phonons' Boltzmann equation with three-phonon, four-phonon and isotope scattering, and wave-like tunnelling between branches, on forces from r²SCAN+rVV10", "program": "The DFT code, phono3py 4.13 and FourPhonon 1.3, with our own scripts for the force constants", "known_error": "In our test of r²SCAN near 300 K on 44 crystals that are bonded in three dimensions, it lay typically 13% above single crystals' measured values and 50% above polycrystals', and one in ten was off by a factor of 2."}, "notes": ["Ga and Al are ordered here on sites with like surroundings, over which a real sample may mix them at random. The conductivity is the ordered model's. Scattering by disorder is left out, so the disordered alloy's may be several times lower, above all where it mixes unlike masses.", "The conductivity is a mean over directions, for the perfect lattice as it is at 0 K, whether or not that survives to this temperature.", "The force constants were fitted to the forces in 50 randomly displaced supercells, with Born charges found by perturbation theory with r²SCAN.", "The strongest bonds set the cubic forces' share, which says little of a loosely held atom.", "The carriers' medians are weighted by the heat that each mode carries, and that of the free path needn't be the product of the other two. These medians follow whichever modes still carry the heat, so more scattering can raise them.", "Branches are counted from the lowest at each wavevector.", "The phonons' mesh has 245 wavevectors, and a listed mode's share of the heat is that of all its equivalent wavevectors together. The modes nearest Γ also stand for the longer waves that the mesh misses, so their shares, and those of the lowest frequencies, depend on the mesh.", "Tunnelling between branches is in the conductivity, and is left out of the shares of the heat and of the medians.", "Wavevectors q are in the reciprocal axes of the conventional cell.", "The vibrations are calculated without spin–orbit coupling, which can shift them with such heavy atoms.", "The remaining notes are on the crystal's structure and ground state.", "Without spin–orbit coupling, the gap in r²SCAN+rVV10 of a compound of Pb, Bi or Po can be far wider than the real one, as it is in PbTe and Bi₂Te₃.", "With spin–orbit coupling a gap in r²SCAN+rVV10 is usually too narrow, so it needn't be nearer the real one than the gap without."], "caution": "Some of these results are doubtful; see the notes after them.", "structure": {"origin_choice": 2, "cell": {"a": 7.779, "c": 12.482}, "sites": [["Bi", "4e", 0.25, 0.25, 0.1234], ["Ga", "4c", 0.25, 0.75, 0.75], ["Al", "4d", 0.25, 0.75, 0], ["Se", "16k", 0.0768, 0.5889, 0.1245]], "relaxed_in": "r²SCAN+rVV10", "starting_structure": "a calculated one from the Open Quantum Materials Database"}, "values": {"conductivity_W_per_m_K": 3.1, "conductivity_by_axis_W_per_m_K": {"a": 2.4, "b": 2.4, "c": 4.6}, "isotopically_pure_conductivity_W_per_m_K": 3.2, "conductivity_in_100_nm_grains_W_per_m_K": 1.8, "conductivity_by_axis_within_one_100_nm_grain_W_per_m_K": {"a": 1.3, "b": 1.3, "c": 2.8}, "frequency_below_which_heat_is_carried_in_100_nm_grains_cm-1": {"50%": 40, "90%": 158}, "percent_of_heat_by_the_lowest_three_branches_in_100_nm_grains": 43, "lattice_thermal_diffusivity_mm2_per_s": 2.2, "isochoric_heat_capacity_MJ_per_m3_K": 1.44, "heat_carriers": {"median_free_path_nm": 77, "median_speed_km_per_s": 1.7, "median_lifetime_ps": 47, "percent_of_heat_capacity_that_carries_half_the_heat": 0.71}, "frequency_below_which_heat_is_carried_cm-1": {"50%": 25, "90%": 130}, "percent_of_heat_by_frequency_cm-1": {"0 to 20": 26, "20 to 40": 43, "40 to 60": 6, "60 to 80": 10, "80 to 100": 3, "100 to 120": 1, "120 to 140": 2, "140 to 160": 4, "over 160": 5}, "percent_of_heat_by_branch": {"1": 17, "2": 23, "3": 24, "4": 4, "5": 3, "6": 1, "7 to 84": 28}, "modes_that_carry_the_most_heat": [{"branch": 3, "at": "q = (0, 0, 1/5)", "equivalent_wavevectors": 2, "frequency_cm-1": 21, "speed_km_per_s": 3.5, "lifetime_ps": 190, "percent_of_heat": 5.7}, {"branch": 3, "at": "q = (1/7, 0, 1/5)", "equivalent_wavevectors": 8, "frequency_cm-1": 25, "speed_km_per_s": 2.8, "lifetime_ps": 77, "percent_of_heat": 5.5}, {"branch": 3, "at": "q = (1/7, 0, 0)", "equivalent_wavevectors": 4, "frequency_cm-1": 18, "speed_km_per_s": 2.8, "lifetime_ps": 100, "percent_of_heat": 4.8}, {"branch": 2, "at": "q = (1/7, 0, 1/5)", "equivalent_wavevectors": 8, "frequency_cm-1": 17, "speed_km_per_s": 2.0, "lifetime_ps": 130, "percent_of_heat": 4.8}, {"branch": 2, "at": "q = (1/7, 0, 0)", "equivalent_wavevectors": 4, "frequency_cm-1": 11, "speed_km_per_s": 1.8, "lifetime_ps": 150, "percent_of_heat": 3.0}, {"branch": 2, "at": "q = (1/7, 1/7, 1/5)", "equivalent_wavevectors": 8, "frequency_cm-1": 20, "speed_km_per_s": 1.8, "lifetime_ps": 100, "percent_of_heat": 2.7}, {"branch": 3, "at": "q = (1/7, 1/7, 1/5)", "equivalent_wavevectors": 8, "frequency_cm-1": 28, "speed_km_per_s": 2.4, "lifetime_ps": 50, "percent_of_heat": 2.5}, {"branch": 1, "at": "q = (1/7, 0, 1/5)", "equivalent_wavevectors": 8, "frequency_cm-1": 13, "speed_km_per_s": 1.6, "lifetime_ps": 96, "percent_of_heat": 2.2}], "heat_capacity_weighted_anharmonic_linewidth_percent_of_frequency": 1.1, "cubic_forces_at_classical_thermal_displacements_percent_of_harmonic": 17, "four_phonon_percent_of_heat_carrying_phonons_scattering": 6, "tunnelling_percent_of_conductivity": 4}, "ground_state": {"method": "r²SCAN+rVV10", "program": "dft", "energy_above_hull_meV_per_atom": 2, "magnetic_order": "none"}, "notes_on_the_results": {"notes": ["The conductivity would be 7% higher without four-phonon scattering, and unchanged in the relaxation-time approximation.", "Our own correction for the longest sound waves, which phono3py's mesh samples poorly, gives 15% of the conductivity.", "The grains' walls are taken to scatter every phonon. The conductivity in grains includes 0.13 W/(m K) of tunnelling, which was calculated again with the walls' scattering added to the modes' widths. The values by axis within one grain include tunnelling.", "Tunnelling isn't calculated again for the mean values without four-phonon scattering and with one isotope of each element, but is held at 0.13 W/(m K).", "By the fitted force constants, the lowest optical mode at Γ is 32 cm⁻¹, moving the atoms mostly perpendicular to c, with 54% of its kinetic energy on Bi and 36% on Se; and the lowest mode of the waves that double the cell, at Z, is 22 cm⁻¹, moving the atoms mostly perpendicular to c, with 44% of its kinetic energy on Se, 42% on Bi and 10% on Ga. Under 40 cm⁻¹ the fit can be off by tens of cm⁻¹, and can hide a weak instability. A mode can be low because its atoms are heavy, so these shares needn't show which atom is held most loosely.", "A separate calculation of its harmonic spectrum, by frozen waves, found no imaginary mode at its own wavevectors.", "The remaining notes are on the crystal's structure and ground state.", "The ground state's band edges weren't searched for again with spin–orbit coupling, so its gap with that may be too wide."]}, "run_times": {"this_property": ["Drawing of randomly displaced supercells: 2 s on 4 vCPUs (AMD EPYC).", "r²SCAN+rVV10 single point, 54 runs: from 16 s (84 atoms, 4 k-points) to 97 s (140 atoms, 2×2×2 k-mesh) on 16 vCPUs, summing to 37 min.", "r²SCAN DFPT permittivity and Born charges with their ground state (28 atoms, 36 k-points, further k-points of its own for the field's response): 71 s on 16 vCPUs (Intel Xeon).", "phono3py and FourPhonon, phonon Boltzmann transport with three-phonon scattering and randomly sampled four-phonon processes, after a fit of force constants to given forces (28 atoms, 245 three-phonon q-points): 4.7 min on 16 vCPUs (AMD EPYC).", "Together these used 11 vCPU-hours."]}}